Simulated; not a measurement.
{"formula": "Ba3In8Ge3", "space_group": "Immm", "property": "plasma frequency and Fermi velocity", "method": {"name": "r²SCAN", "program": "The DFT code and BoltzTraP2 26.3.1", "known_error": "In our tests on 28 metals, its plasma frequencies missed the measured ones by 13% in the median and were mostly too high, most of all in the magnets Fe and FeSn, at 1.7 and 2.6 times the measured."}, "notes": ["BoltzTraP2 interpolated the bands from 4780 irreducible k-points. The sums over the Fermi surface are at 300 K, without spin–orbit coupling. The plasma frequency is Drude's, unscreened. All electrons are taken to have one mean free path λ, which isn't calculated. Correlations that make electrons heavier are left out."], "values": {"plasma_frequency_eV": 3.27, "rms_fermi_velocity_1e5_m_per_s": 5.41, "resistivity_times_mean_free_path_1e-16_ohm_m2": 26.5, "lowest_plasma_frequency_eV": 2.94, "highest_plasma_frequency_eV": 3.72, "resistivity_times_mean_free_path_along_best_axis_1e-16_ohm_m2": 20.9, "resistivity_times_mean_free_path_along_worst_axis_1e-16_ohm_m2": 31.1}, "structure": {"cell": {"a": 5.074, "b": 11.286, "c": 13.924}, "sites": [["Ba", "2a", 0, 0, 0], ["Ba", "4i", 0, 0, 0.3274], ["In", "8l", 0, 0.2753, 0.1364], ["In", "8l", 0, 0.3694, 0.3387], ["Ge", "2d", 0.5, 0, 0.5], ["Ge", "4h", 0, 0.2166, 0.5]], "relaxed_in": "r²SCAN", "starting_structure": "a calculated one from the Alexandria database"}, "ground_state": {"method": "r²SCAN", "program": "dft", "energy_above_hull_meV_per_atom": 128, "magnetic_order": "none"}, "notes_on_the_results": {"notes": ["The plasma frequency is 3.72 eV along a, 3.09 along c and 2.94 along b, with a root mean square of 3.27. On their own k-mesh, these sums have 0.40 states per eV and atom at the Fermi level.", "The resistivity times λ is 20.9 × 10⁻¹⁶ Ω m² along a, 30.1 along c and 31.1 along b, with a harmonic mean of 26.5."]}, "run_times": {"this_property": ["r²SCAN single point with band energies, 13 runs (14 atoms, 135 k-points): from 13 s (bands at 44 k-points) to 2.9 min (bands at 1,594 k-points) on 16 vCPUs, summing to 16 min.", "BoltzTraP2, band interpolation and Boltzmann transport, 5 runs (14 atoms, 6 bands): from 3 s (114 irreducible k-points) to 13 s (1,642 irreducible k-points) on 4 vCPUs (Intel Xeon), summing to 29 s.", "BoltzTraP2, band interpolation and Boltzmann transport (14 atoms, 6 bands, 4,780 irreducible k-points): 60 s on 32 vCPUs (AMD EPYC).", "Together these used 4.8 vCPU-hours."]}}